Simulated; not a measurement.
{"formula": "C6H16F4N2Si", "space_group": "P2_1", "property": "spin–orbit splittings at the band edges", "method": {"name": "r²SCAN with spin–orbit coupling", "program": "dft", "known_error": "In our tests on 11 semiconductors with no atom heavier than tellurium, r²SCAN's split-off energies were typically 5% under the measured ones (in Carrier and Wei, arXiv:cond-mat/0403409), while its gaps are usually too narrow, and its spin splittings have had only one test against measurement (Sakano et al., arXiv:1205.3005)."}, "notes": ["The bands, and so the gap, were made self-consistent with spin–orbit coupling, with no atom moved.", "Coordinates of k are in the reciprocal axes of the conventional cell.", "The remaining notes are on the crystal's structure and ground state.", "In a crystal of molecules, the gap in r²SCAN+rVV10 was typically 35 to 45% narrower than by G₀W₀ in our tests."], "structure": {"cell": {"a": 6.218, "b": 10.468, "c": 7.549, "beta": 112.62}, "sites": [["N", "2a", 0.1997, 0, 0.1039], ["N", "2a", 0.2629, 0.1415, 0.4304], ["H", "2a", 0.0212, 0.3791, 0.8157], ["H", "2a", 0.0271, 0.0127, 0.4795], ["H", "2a", 0.0432, 0.0895, 0.8343], ["H", "2a", 0.0357, 0.2986, 0.3251], ["H", "2a", 0.0877, 0.6003, 0.7344], ["H", "2a", 0.1094, 0.4531, 0.1307], ["H", "2a", 0.1202, 0.6011, 0.0195], ["H", "2a", 0.0923, 0.2562, 0.5659], ["H", "2a", 0.2068, 0.8165, 0.9905], ["H", "2a", 0.2728, 0.8863, 0.3495], ["H", "2a", 0.31, 0.3365, 0.5079], ["H", "2a", 0.3578, 0.9359, 0.9164], ["H", "2a", 0.3582, 0.1155, 0.7288], ["H", "2a", 0.4097, 0.657, 0.3419], ["H", "2a", 0.4822, 0.8732, 0.1518], ["H", "2a", 0.4756, -0.0004, 0.618], ["Si", "2a", 0.415, 0.1489, 0.2334], ["C", "2a", 0.0112, 0.5385, 0.0642], ["C", "2a", 0.0661, 0.0492, 0.3596], ["C", "2a", 0.1274, 0.9426, 0.2531], ["C", "2a", 0.1697, 0.2669, 0.4588], ["C", "2a", 0.3201, 0.8997, 0.0363], ["C", "2a", 0.4329, 0.0999, 0.6213], ["F", "2a", 0.2026, 0.2479, 0.1082], ["F", "2a", 0.4036, 0.5369, 0.6372], ["F", "2a", 0.4158, 0.766, 0.6409], ["F", "2a", 0.478, 0.6449, 0.9358]], "relaxed_in": "r²SCAN+rVV10", "starting_structure": "a measured one from the Crystallography Open Database"}, "values": {"r²SCAN_gap_without_the_coupling_eV": 7.23, "r²SCAN_gap_with_the_coupling_eV": 7.23, "valence_top_at": "zone-boundary point k = (0, 0, 0.5)", "conduction_bottom_at": "Γ", "valence_spin_splitting_meV": 0, "valence_spin_splitting_coefficient_α_eV_Å": "under 0.05", "conduction_spin_splitting_meV": 0, "conduction_spin_splitting_coefficient_α_eV_Å": "under 0.05"}, "ground_state": {"method": "r²SCAN+rVV10", "program": "dft", "energy_above_hull_meV_per_atom": 116, "magnetic_order": "none"}, "notes_on_the_results": {"notes": ["Without the coupling, neither edge is a threefold level that lies clear of the other bands, so no split-off energy is given.", "Spins at the valence edge: the band's two branches lie within 1 meV of each other. Near the zone-boundary point k = (0, 0, 0.5) they have no splitting that is linear in k, or one with a coefficient under 0.05 eV Å.", "Spins at the conduction edge: the band's two branches lie within 1 meV of each other. Near Γ they have no splitting that is linear in k, or one with a coefficient under 0.05 eV Å.", "The remaining notes are on the crystal's structure and ground state.", "Its volume ends 5% smaller than in the measured structure from which it began. The calculation leaves out thermal and zero-point expansion."]}, "run_times": {"this_property": ["r²SCAN single point, 2 runs (58 atoms): 7 s (24 k-points) and 16 s (90 k-points) on 16 vCPUs (AMD EPYC).", "r²SCAN single point with band energies, 3 runs (58 atoms, 24 k-points): from 10 s (bands at 11 k-points) to 41 s (bands at 73 k-points) on 16 vCPUs, summing to 66 s.", "r²SCAN+SOC single point with band energies (58 atoms, 24 k-points, with a search for the band edges over many further k-points): 94 s on 16 vCPUs (AMD EPYC).", "Together these used 49 vCPU-minutes."]}}